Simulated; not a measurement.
{"formula": "Ba2Cd2Sb3", "space_group": "C2/m", "property": "spin–orbit splittings at the band edges", "method": {"name": "r²SCAN with spin–orbit coupling", "program": "dft", "known_error": "In our tests on 11 semiconductors with no atom heavier than tellurium, r²SCAN's split-off energies were typically 5% under the measured ones (in Carrier and Wei, arXiv:cond-mat/0403409), while its gaps are usually too narrow, and its spin splittings have had only one test against measurement (Sakano et al., arXiv:1205.3005)."}, "notes": ["The bands, and so the gap, were made self-consistent with spin–orbit coupling, with no atom moved.", "The crystal has an inversion, which with time reversal keeps every level twofold, so no band's spins are split.", "Coordinates of k are in the reciprocal axes of the conventional cell."], "caution": "The crystal's structure or ground state is in some doubt; see the notes after the results.", "structure": {"cell": {"a": 18.131, "b": 4.846, "c": 13.45, "beta": 126.84}, "sites": [["Ba", "4i", 0.1018, 0, 0.4439], ["Ba", "4i", 0.2359, 0, 0.8372], ["Cd", "4i", 0.0908, 0, 0.1529], ["Cd", "4i", 0.4581, 0, 0.1897], ["Sb", "4i", 0.1126, 0, 0.9572], ["Sb", "4i", 0.3454, 0, 0.6971], ["Sb", "4i", 0.4193, 0, 0.375]], "relaxed_in": "r²SCAN+rVV10", "starting_structure": "a measured one from the Crystallography Open Database"}, "values": {"r²SCAN_gap_without_the_coupling_eV": 0.26, "r²SCAN_gap_with_the_coupling_eV": 0.2, "valence_top_at": "near k = (0.29, 0, 0.25)", "conduction_bottom_at": "zone-boundary point k = (1, 0, 0)", "valence_spin_splitting_meV": 0, "valence_spin_splitting_coefficient_α_eV_Å": 0, "conduction_spin_splitting_meV": 0, "conduction_spin_splitting_coefficient_α_eV_Å": 0}, "ground_state": {"method": "r²SCAN+rVV10", "program": "dft", "energy_above_hull_meV_per_atom": 0, "magnetic_order": "none"}, "notes_on_the_results": {"notes": ["Without the coupling, neither edge is a threefold level that lies clear of the other bands, so no split-off energy is given.", "The remaining notes are on the crystal's structure and ground state.", "In r²SCAN+rVV10, a gap as narrow as this crystal's is often half the real one, or less."]}, "run_times": {"this_property": ["r²SCAN single point, 2 runs (14 atoms): 17 s (24 k-points) and 32 s (80 k-points) on 4 vCPUs (AMD EPYC).", "r²SCAN single point with band energies, 4 runs (14 atoms, 60 k-points): from 14 s (bands at 34 k-points) to 23 s (bands at 89 k-points) on 16 vCPUs (AMD EPYC), summing to 66 s.", "r²SCAN+SOC single point with band energies (14 atoms, 36 k-points, with a search for the band edges over many further k-points): 35 s on 16 vCPUs (AMD EPYC).", "Together these used 30 vCPU-minutes."]}}